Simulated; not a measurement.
{"formula": "Rb5Pu3O12", "space_group": "P-62m", "property": "magnetic ground state among collinear orders", "method": {"name": "r²SCAN", "program": "dft", "known_error": "On compounds of Ce, Yb and the actinides in our tests, it told rightly whether a magnet has a net moment or is an antiferromagnet in 29 of 41, and gave moments to 30 of 43 that have no magnetic order. Its competing phases and elements may have used any of our builds. Put on one zero, their energies agreed within 0.13 meV per atom in nine of ten, but about one magnetic run in fifty ended in another state."}, "notes": ["The moments are spins alone, and a site's is that within a sphere whose radius is about 0.4 of its atom's shortest bond.", "A label such as O1 counts that element's sites, in the structure's order.", "The values with spin–orbit coupling rest on a further run, with no atom moved and the spins started along c. All the others leave it out. A small change in an actinide's spin doesn't show that the coupling matters little.", "The polarisation is averaged over about 0.1 eV.", "A partly filled 5f shell has several states in r²SCAN, and a calculation can end in one that is up to 0.1 eV per atom above the lowest, with another gap and another ranking of the magnetic orders.", "The moments on plutonium are the spins alone, without the orbital moment, which opposes the spin and is usually as large or larger. The real moments on plutonium, and their order, may be quite different, or they may vanish.", "r²SCAN can give a metal moments that are too large, or that the real one lacks, and can choose the wrong order."], "caution": "Some of these results are doubtful; see the notes after them.", "values": {"magnetic_order": "ferromagnetic", "kind_of_order_is_decided_in_this_method": false, "net_moment_μB_per_formula_unit": 5.0, "magnetisation_T": 0.15, "site_moments_μB": {"Pu": 1.63, "O1": -0.12, "O2": -0.11, "O3": -0.1}, "spin_polarisation_at_fermi_level_percent": 100, "whole_band_gap_of_the_insulating_spin_eV": 2.01, "with_spin_orbit": {"sizes_of_spin_moments_μB": {"Pu": 1.49}, "net_spin_moment_μB_per_formula_unit": 4.61}, "without_it_on_the_same_k_points": {"sizes_of_spin_moments_μB": {"Pu": 1.66}, "net_spin_moment_μB_per_formula_unit": 5.0}, "list_of_orders": [{"order": "parallel spins", "energy_meV_per_magnetic_atom": 0}, {"order": "spins opposed in none of the Pu–Pu pairs at 3.47 Å, 1/3 at 6.39 Å and 2/3 at 6.62 Å", "energy_meV_per_magnetic_atom": 0.0}, {"order": "spins opposed in none of the Pu–Pu pairs at 3.47 Å, 2/3 at 6.39 Å and none at 6.62 Å", "energy_meV_per_magnetic_atom": 0.0}, {"order": "spins opposed in none of the Pu–Pu pairs at 3.47 Å, 2/3 at 6.39 Å and 2/3 at 6.62 Å", "energy_meV_per_magnetic_atom": 0.1}, {"order": "spins opposed in all of the Pu–Pu pairs at 3.47 Å, 1/3 at 6.39 Å and 2/3 at 6.62 Å", "energy_meV_per_magnetic_atom": 124}]}, "structure": {"cell": {"a": 11.198, "c": 3.468}, "sites": [["Rb", "2c", "1/3", "2/3", 0], ["Rb", "3f", 0.2818, 0, 0], ["Pu", "3g", 0.6585, 0, 0.5], ["O", "3f", 0.5408, 0, 0], ["O", "3f", 0.775, 0, 0], ["O", "6k", 0.191, 0.758, 0.5]], "relaxed_in": "r²SCAN", "starting_structure": "a calculated one from the Alexandria database"}, "ground_state": {"method": "r²SCAN", "program": "dft", "energy_above_hull_meV_per_atom": 12}, "notes_on_the_results": {"notes": ["By their coarse meshes of k-points, the list's energies can be several meV off.", "The magnetic order is undecided, since the lowest states are too close to rank with confidence. One of them has opposed spins and no net moment, and the values are for another.", "This is the lowest state found from ten collinear starts. The list's distances and energies, per Pu, are from rougher runs with fewer k-points, on the structure relaxed from parallel spins. With the full k-points, and relaxed only where that promised a gain, the best other state lies within 0.1 meV per Pu of it. The best other state turns over less often than the simplest orders do, as with two layers up and two down, or unevenly, as with one spin in four. Against parallel spins, the lowest of the simplest lies at +158 meV per Pu with the full k-points. The list leaves out further states, from +73 up.", "It is a half-metal, with its gap in the minority spin. r²SCAN puts the filled 5f levels of plutonium too high and the empty ones too low, which can close a gap, and then makes its magnetic order and spin polarisation unreliable. Such salts are usually insulators, so the real crystal may well have a gap."]}}